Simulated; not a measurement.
{"subject": "A step of wet etching: the Si–O bond of SiF₃–OSiH₃, attacked in water by water, helped by F⁻, with 3 further water molecules", "context": "The cluster is a free molecule that stands for one site of SiO₂, with no lattice to hold it. The etchant is met in ammonium fluoride. Clusters and etchants are crossed systematically, so this needn't be a workable etch, and one step's rate isn't a film's etch rate.", "cluster_smiles": "F[Si:1](F)(F)[O:2][SiH3]", "etchant_smiles": "[OH2:3].[F-]", "numbered_atoms": "1 is the centre, 2 leaves it, and 3 or an atom like it attacks. Protons on N, O, S and halogens are free to move, so the names are of the starting forms.", "total_charge": -1, "method": {"search": "A learned potential (OrbMol-v2), with a correction for the solvent that we fitted to DFT, searched at random for the complexes, intermediates and saddles, with protons passing directly or by way of the other molecules. It kept only paths on which the named etchant breaks the named bond, though a water may bind the centre too, and which leave the cluster's other bonds whole. So an attack by another of the molecules, on another bond or on a capping group may be faster. Most of that search ran on a quicker network that we taught to copy the potential, which then refined the lowest. All structures are closed shells, so no path by way of radicals, or of the solid's own electrons and holes, was searched.", "structures_and_vibrations": "B3LYP-D4 in PySCF, in a C-PCM continuum of water with SMD's radii (but at least 2 Å for metals), then converged the lowest candidates, followed each saddle downhill to both its ends by relaxations in short steps, and gave the vibrations, by differences of its forces. Its basis is def2-SVP on H to F, and def2-TZVP on heavier atoms without the main groups' f functions, with diffuse functions on N, chalcogens and halogens. Every structure, vibration and energy here is from DFT or beyond. ", "energies": "Final energies are single points by PySCF, in the def2-TZVPD basis with density fitting, in SMD's continuum of water at 25 °C, with SMD18's radii for Br and I and at least 2 Å for each metal. Elements past Kr have def2's scalar-relativistic core potentials, and there is no other relativity, no spin–orbit coupling and no counterpoise correction. The second continuum is C-PCM, with 1.2 times the van der Waals radii (1.32 Å for H, and at least 2.4 Å for metals) and no surface tensions. The values in a vacuum are on the same structures. There most ions with two or more negative charges don't bind their last electrons, which only the basis holds in. CCSD(T) is a composite estimate of its basis limit in a vacuum, with ωB97M-V's solvation energy added: Hartree–Fock in quadruple zeta, MP2's correlation extrapolated from triple and quadruple zeta (both by PySCF), and Psi4's DLPNO-CCSD(T) less its local MP2 in triple zeta, with its normal cut-offs, but for a tight one on pairs and looser ones on triples. The bases are jun-cc-pV(n+d)Z for H, B to F and Al to Cl, cc-pwCVnZ for the d block, and aug-cc-pwCVnZ less its highest diffuse shell for the heavier p block, with core potentials from Cu on. The d block's outer cores and the heavier p block's d shells are correlated, and other cores are frozen. On 14 small reactions of ours, the local approximation was 0.014 eV (0.6% of their mean size) from canonical CCSD(T) on average, and at most 0.04 eV (3%), and bound every complex a little too weakly.", "charges_and_bond_orders": "Charges, Wiberg's bond orders (both in intrinsic atomic orbitals) and frontier levels are ωB97M-V's in SMD. Atoms are numbered by their lines in that point's own structure, and angles are in degrees.", "free_energies": "A free energy adds to each method's energy the zero-point and thermal terms of a rigid rotor and harmonic oscillator, with Grimme's free-rotor entropy for soft modes, at 1 mol/L. Each state is the lowest arrangement that was found for it, with no symmetry number or entropy of conformers, so values are for one bond. Changes of conformer and of hydrogen bonds, the moves of protons away from an intermediate's centre or within the reactants' and products' complexes, and a metal's uptake of water are all taken to be fast.", "barriers_and_rates": "The barrier is the largest rise in free energy along the path, from the separate reactants, their complex, or any intermediate that is reached before that rise's top. B3LYP-D4, with estimated thermal terms, judges which minima off the path are so reached. But where such a minimum seemed deep enough to raise the barrier, and its way in lay within about 30 kJ/mol of that top, ωB97M-V at 25 °C settles it for all methods. Every method's barrier is along the path that is lowest by ωB97M-V, which needn't be its own lowest. Rates are Eyring's, with no tunnelling or recrossing. The continuum is that of pure water at 25 °C at every temperature, which is a rough stand-in for a hot or concentrated bath, and its own entropy is counted in the energy. Bringing molecules together costs a gas's entropy here, so a barrier from the separate reactants probably grows too fast with temperature, by roughly 15 kJ/mol in 100 K, and these rates give no reliable activation energy. One sort of minimum off the path doesn't count towards the barrier: one with another of the molecules on its centre, if breaking the named bond from there was found to be clearly easier than returning to the path."}, "known_errors": "These calculations missed their check against measurements, in every method. On 31 measured rates of molecules in water, ωB97M-V's barriers are 13 kJ/mol (17%) off on average, which is over a hundredfold in rate. It orders 49 of 53 clearly different pairs of molecules' rates rightly, but its differences are about as far off as the measured ones are large. Against 19 etch rates of Si, Ge and their compounds, each taken as one site's barrier, it's 27 kJ/mol (30%) off, and orders only 16 of 21 clear pairs rightly, so it doesn't predict selectivities. Its 22 activation energies are 30 kJ/mol (51%) too low on average. No molecule tested an oxidation, fluoride's attack on Si, or any bond of Si or Ge but Si–O, and nothing tested HfO₂, ZrO₂, a low-k film or any III–V compound but AlN. For Si–O bonds, ωB97M-V's barriers are 13 kJ/mol (19%) too high on average for four methylsiloxanes with H₃O⁺ and OH⁻, but 30 (30%) too low against six etch rates of silica. Water's own path also runs in such a bath, so a barrier above water's doesn't mean that this etchant slows the step. In our own tests, three new searches in place of the one, with an earlier and less thorough way of following them up, moved 102 barriers by 4 kJ/mol (6%) on average, 13 of them by over 10, and by at most 26. Converging and vibrating the structures again in a triple-zeta basis on every atom moved 21 smaller cases' barriers by 1.2 kJ/mol (1.4%) on average, and by at most 4. The forces leave out the grid's response. Adding it, on a finer grid, moved 34 structures' free energies by 0.3 kJ/mol on average (0.4% of a typical barrier), and by at most 3.", "separate_reactants": {"about": "The zero of every level is the cluster alone at 1 mol/L, and the etchant together with its waters at 1 mol/L, each in the continuum. The etchant's waters are arranged as in a further search, for forms with fewer hydrogen bonds, whose softer vibrations lower the free energy. ", "cluster": {"centre": "Si2", "centre's_charge": 2.16, "centre's_neighbours": [{"atoms": "Si2–O5", "group": "O(Si), which leaves", "length_ang": 1.569, "bond_order": 0.81, "charge": -1.02, "hydrogen_bonds_accepted": 0}, {"atoms": "Si2–F1", "group": "F", "length_ang": 1.585, "bond_order": 0.66, "charge": -0.57, "hydrogen_bonds_accepted": 0, "angle_from_the_leaving_atom": 112}, {"atoms": "Si2–F3", "group": "F", "length_ang": 1.586, "bond_order": 0.66, "charge": -0.57, "hydrogen_bonds_accepted": 0, "angle_from_the_leaving_atom": 112}, {"atoms": "Si2–F4", "group": "F", "length_ang": 1.586, "bond_order": 0.66, "charge": -0.57, "hydrogen_bonds_accepted": 0, "angle_from_the_leaving_atom": 112}], "highest_filled_eV": -11.712, "lowest_empty_eV": 0.612}, "etchant_with_its_waters": {"molecules": "F⁻ + 4 H₂O", "highest_filled_eV": -11.175, "imaginary_modes_counted_as_real_per_cm": ["52i", "10i"]}}, "mechanism": "associative: the centre takes a new group, and the bond breaks afterwards", "lowest_path_found": [{"point": "held point 1", "what": "No lower saddle was found for this part, in which Si2–F8 forms. In its place this is the structure relaxed with Si2–F8 held apart, from which DFT falls to the bonded side when it's let go.", "force_left_on_that_bond_eV_per_ang": 0.05, "free_energy_at_25_C_kJ_per_mol": {"ωB97M-V": 34.4, "PBE0-D3(BJ)": 38.3, "r²SCAN-D4": 30.7, "LC-ωPBE-D3(BJ)": 37.8, "CCSD(T)": 38.0, "ωB97M-V in C-PCM": 40.1}, "energy_without_thermal_terms_by_ωB97M-V_kJ_per_mol": -25.9, "centre": "Si2", "centre's_charge": 2.13, "centre's_neighbours": [{"atoms": "Si2–O5", "group": "O(Si), which leaves", "length_ang": 1.569, "bond_order": 0.81, "charge": -1.01, "hydrogen_bonds_accepted": 0}, {"atoms": "Si2–F1", "group": "F", "length_ang": 1.59, "bond_order": 0.65, "charge": -0.57, "hydrogen_bonds_accepted": 0, "angle_from_the_leaving_atom": 111}, {"atoms": "Si2–F3", "group": "F", "length_ang": 1.585, "bond_order": 0.66, "charge": -0.56, "hydrogen_bonds_accepted": 0, "angle_from_the_leaving_atom": 113}, {"atoms": "Si2–F4", "group": "F", "length_ang": 1.584, "bond_order": 0.66, "charge": -0.56, "hydrogen_bonds_accepted": 0, "angle_from_the_leaving_atom": 114}, {"atoms": "Si2–F8", "group": "F", "length_ang": 3.278, "bond_order": 0, "charge": -0.65, "hydrogen_bonds_accepted": 4, "angle_from_the_leaving_atom": 75}], "other_imaginary_modes_counted_as_real_per_cm": ["45i", "12i"]}, {"point": "intermediate 1", "what": "an adduct", "molecules": "Si₂H₃OF₄⁻ + 4 H₂O", "free_energy_at_25_C_kJ_per_mol": {"ωB97M-V": -18.0, "PBE0-D3(BJ)": -14.3, "r²SCAN-D4": -20.4, "LC-ωPBE-D3(BJ)": -10.5, "CCSD(T)": -10.3, "ωB97M-V in C-PCM": -21.5}, "energy_without_thermal_terms_by_ωB97M-V_kJ_per_mol": -103.5, "centre": "Si2", "centre's_charge": 2.04, "centre's_neighbours": [{"atoms": "Si2–O5", "group": "O(Si), which leaves", "length_ang": 1.647, "bond_order": 0.69, "charge": -1.03, "hydrogen_bonds_accepted": 0}, {"atoms": "Si2–F1", "group": "F", "length_ang": 1.645, "bond_order": 0.58, "charge": -0.59, "hydrogen_bonds_accepted": 1, "angle_from_the_leaving_atom": 120}, {"atoms": "Si2–F3", "group": "F", "length_ang": 1.634, "bond_order": 0.6, "charge": -0.6, "hydrogen_bonds_accepted": 0, "angle_from_the_leaving_atom": 121}, {"atoms": "Si2–F4", "group": "F", "length_ang": 1.695, "bond_order": 0.52, "charge": -0.64, "hydrogen_bonds_accepted": 0, "angle_from_the_leaving_atom": 93}, {"atoms": "Si2–F8", "group": "F", "length_ang": 1.703, "bond_order": 0.5, "charge": -0.62, "hydrogen_bonds_accepted": 1, "angle_from_the_leaving_atom": 91}]}, {"point": "saddle 1", "what": "Between the two ends of its descents, Si2–O11 forms.", "unstable_mode_per_cm": "93i", "that_mode_mostly_changes": ["Si2–O11"], "free_energy_at_25_C_kJ_per_mol": {"ωB97M-V": -3.6, "PBE0-D3(BJ)": 6.9, "r²SCAN-D4": -4.7, "LC-ωPBE-D3(BJ)": 7.8, "CCSD(T)": 5.0, "ωB97M-V in C-PCM": -6.6}, "energy_without_thermal_terms_by_ωB97M-V_kJ_per_mol": -84.5, "centre": "Si2", "centre's_charge": 2.02, "centre's_neighbours": [{"atoms": "Si2–O5", "group": "O(Si), which leaves", "length_ang": 1.646, "bond_order": 0.68, "charge": -1.03, "hydrogen_bonds_accepted": 0}, {"atoms": "Si2–F1", "group": "F", "length_ang": 1.704, "bond_order": 0.5, "charge": -0.6, "hydrogen_bonds_accepted": 1, "angle_from_the_leaving_atom": 97}, {"atoms": "Si2–F3", "group": "F", "length_ang": 1.667, "bond_order": 0.55, "charge": -0.63, "hydrogen_bonds_accepted": 0, "angle_from_the_leaving_atom": 98}, {"atoms": "Si2–F4", "group": "F", "length_ang": 1.654, "bond_order": 0.57, "charge": -0.61, "hydrogen_bonds_accepted": 0, "angle_from_the_leaving_atom": 108}, {"atoms": "Si2–F8", "group": "F", "length_ang": 1.668, "bond_order": 0.55, "charge": -0.59, "hydrogen_bonds_accepted": 1, "angle_from_the_leaving_atom": 107}, {"atoms": "Si2–O11", "group": "OH₂", "length_ang": 2.963, "bond_order": 0.07, "charge": -0.81, "hydrogen_bonds_accepted": 0, "angle_from_the_leaving_atom": 177}]}, {"point": "intermediate 2", "what": "an adduct", "molecules": "Si₂H₅O₂F₄⁻ + 3 H₂O", "free_energy_at_25_C_kJ_per_mol": {"ωB97M-V": -20.0, "PBE0-D3(BJ)": -8.2, "r²SCAN-D4": -22.9, "LC-ωPBE-D3(BJ)": -11.4, "CCSD(T)": -6.6, "ωB97M-V in C-PCM": -26.4}, "energy_without_thermal_terms_by_ωB97M-V_kJ_per_mol": -111.4, "centre": "Si2", "centre's_charge": 1.97, "centre's_neighbours": [{"atoms": "Si2–O5", "group": "O(Si), which leaves", "length_ang": 1.739, "bond_order": 0.55, "charge": -1.02, "hydrogen_bonds_accepted": 1}, {"atoms": "Si2–F1", "group": "F", "length_ang": 1.692, "bond_order": 0.51, "charge": -0.65, "hydrogen_bonds_accepted": 0, "angle_from_the_leaving_atom": 90}, {"atoms": "Si2–F3", "group": "F", "length_ang": 1.686, "bond_order": 0.53, "charge": -0.64, "hydrogen_bonds_accepted": 0, "angle_from_the_leaving_atom": 95}, {"atoms": "Si2–F4", "group": "F", "length_ang": 1.703, "bond_order": 0.5, "charge": -0.64, "hydrogen_bonds_accepted": 0, "angle_from_the_leaving_atom": 91}, {"atoms": "Si2–F8", "group": "F", "length_ang": 1.715, "bond_order": 0.5, "charge": -0.63, "hydrogen_bonds_accepted": 1, "angle_from_the_leaving_atom": 174}, {"atoms": "Si2–O11", "group": "OH₂", "length_ang": 1.915, "bond_order": 0.39, "charge": -0.71, "hydrogen_bonds_accepted": 0, "angle_from_the_leaving_atom": 88}], "imaginary_modes_counted_as_real_per_cm": ["13i"]}, {"point": "saddle 2", "what": "Between the two ends of its descents, H15 moves from O9 to O7 and H17 moves from O11 to O9.", "unstable_mode_per_cm": "699i", "that_mode_mostly_changes": ["O7–H15", "O9–H15"], "free_energy_at_25_C_kJ_per_mol": {"ωB97M-V": 17.1, "PBE0-D3(BJ)": 19.4, "r²SCAN-D4": 0.8, "LC-ωPBE-D3(BJ)": 20.1, "CCSD(T)": 38.3, "ωB97M-V in C-PCM": 14.7}, "energy_without_thermal_terms_by_ωB97M-V_kJ_per_mol": -71.7, "note": "By ωB97M-V, with the thermal terms, it lies under a neighbouring minimum, and so is no barrier from that side.", "centre": "Si2", "centre's_charge": 1.95, "centre's_neighbours": [{"atoms": "Si2–O5", "group": "O(Si), which leaves", "length_ang": 1.795, "bond_order": 0.5, "charge": -1.0, "hydrogen_bonds_accepted": 1}, {"atoms": "Si2–F1", "group": "F", "length_ang": 1.708, "bond_order": 0.51, "charge": -0.65, "hydrogen_bonds_accepted": 0, "angle_from_the_leaving_atom": 90}, {"atoms": "Si2–F3", "group": "F", "length_ang": 1.719, "bond_order": 0.47, "charge": -0.62, "hydrogen_bonds_accepted": 1, "angle_from_the_leaving_atom": 90}, {"atoms": "Si2–F4", "group": "F", "length_ang": 1.718, "bond_order": 0.48, "charge": -0.64, "hydrogen_bonds_accepted": 0, "angle_from_the_leaving_atom": 90}, {"atoms": "Si2–F8", "group": "F", "length_ang": 1.712, "bond_order": 0.51, "charge": -0.66, "hydrogen_bonds_accepted": 0, "angle_from_the_leaving_atom": 178}, {"atoms": "Si2–O11", "group": "OH", "length_ang": 1.788, "bond_order": 0.52, "charge": -0.86, "hydrogen_bonds_accepted": 1, "angle_from_the_leaving_atom": 91}], "other_changing_bonds": [{"atoms": "O7–H15", "length_ang": 1.221, "bond_order": 0.41}, {"atoms": "O9–H15", "length_ang": 1.2, "bond_order": 0.43}, {"atoms": "O9–H17", "length_ang": 1.059, "bond_order": 0.6}, {"atoms": "O11–H17", "length_ang": 1.445, "bond_order": 0.24}]}, {"point": "intermediate 3", "what": "an adduct", "molecules": "Si₂H₄O₂F₄²⁻ + H₃O⁺ + 2 H₂O", "free_energy_at_25_C_kJ_per_mol": {"ωB97M-V": 17.4, "PBE0-D3(BJ)": 22.3, "r²SCAN-D4": 5.5, "LC-ωPBE-D3(BJ)": 22.4, "CCSD(T)": 36.7, "ωB97M-V in C-PCM": 15.0}, "energy_without_thermal_terms_by_ωB97M-V_kJ_per_mol": -78.0, "centre": "Si2", "centre's_charge": 1.95, "centre's_neighbours": [{"atoms": "Si2–O5", "group": "O(Si), which leaves", "length_ang": 1.823, "bond_order": 0.47, "charge": -0.97, "hydrogen_bonds_accepted": 1}, {"atoms": "Si2–F1", "group": "F", "length_ang": 1.719, "bond_order": 0.47, "charge": -0.62, "hydrogen_bonds_accepted": 1, "angle_from_the_leaving_atom": 90}, {"atoms": "Si2–F3", "group": "F", "length_ang": 1.71, "bond_order": 0.5, "charge": -0.65, "hydrogen_bonds_accepted": 0, "angle_from_the_leaving_atom": 88}, {"atoms": "Si2–F4", "group": "F", "length_ang": 1.718, "bond_order": 0.48, "charge": -0.64, "hydrogen_bonds_accepted": 0, "angle_from_the_leaving_atom": 89}, {"atoms": "Si2–F8", "group": "F", "length_ang": 1.711, "bond_order": 0.51, "charge": -0.66, "hydrogen_bonds_accepted": 0, "angle_from_the_leaving_atom": 177}, {"atoms": "Si2–O9", "group": "OH", "length_ang": 1.765, "bond_order": 0.55, "charge": -0.9, "hydrogen_bonds_accepted": 1, "angle_from_the_leaving_atom": 91}]}, {"point": "saddle 3", "what": "Between the two ends of its descents, Si2–F8 breaks and H17 moves from O9 to F8.", "unstable_mode_per_cm": "196i", "that_mode_mostly_changes": ["O9–H17", "Si2–F8", "F8–H17"], "free_energy_at_25_C_kJ_per_mol": {"ωB97M-V": 35.1, "PBE0-D3(BJ)": 41.3, "r²SCAN-D4": 25.2, "LC-ωPBE-D3(BJ)": 42.8, "CCSD(T)": 54.0, "ωB97M-V in C-PCM": 30.3}, "energy_without_thermal_terms_by_ωB97M-V_kJ_per_mol": -51.2, "centre": "Si2", "centre's_charge": 1.96, "centre's_neighbours": [{"atoms": "Si2–O5", "group": "O(Si), which leaves", "length_ang": 1.688, "bond_order": 0.62, "charge": -1.04, "hydrogen_bonds_accepted": 0}, {"atoms": "Si2–F1", "group": "F", "length_ang": 1.708, "bond_order": 0.49, "charge": -0.61, "hydrogen_bonds_accepted": 1, "angle_from_the_leaving_atom": 97}, {"atoms": "Si2–F3", "group": "F", "length_ang": 1.677, "bond_order": 0.54, "charge": -0.63, "hydrogen_bonds_accepted": 0, "angle_from_the_leaving_atom": 98}, {"atoms": "Si2–F4", "group": "F", "length_ang": 1.683, "bond_order": 0.53, "charge": -0.64, "hydrogen_bonds_accepted": 0, "angle_from_the_leaving_atom": 97}, {"atoms": "Si2–F8", "group": "FH", "length_ang": 2.26, "bond_order": 0.19, "charge": -0.57, "hydrogen_bonds_accepted": 0, "angle_from_the_leaving_atom": 176}, {"atoms": "Si2–O11", "group": "OH", "length_ang": 1.721, "bond_order": 0.61, "charge": -0.89, "hydrogen_bonds_accepted": 1, "angle_from_the_leaving_atom": 101}], "other_changing_bonds": [{"atoms": "F8–H17", "length_ang": 1.127, "bond_order": 0.42}, {"atoms": "O9–H17", "length_ang": 1.226, "bond_order": 0.41}]}, {"point": "intermediate 4", "what": "an adduct", "molecules": "Si₂H₄O₂F₃⁻ + HF + 3 H₂O", "free_energy_at_25_C_kJ_per_mol": {"ωB97M-V": 1.1, "PBE0-D3(BJ)": 1.8, "r²SCAN-D4": -4.4, "LC-ωPBE-D3(BJ)": 3.9, "CCSD(T)": 11.5, "ωB97M-V in C-PCM": -4.2}, "energy_without_thermal_terms_by_ωB97M-V_kJ_per_mol": -83.7, "centre": "Si2", "centre's_charge": 2.0, "centre's_neighbours": [{"atoms": "Si2–O5", "group": "O(Si), which leaves", "length_ang": 1.663, "bond_order": 0.67, "charge": -1.02, "hydrogen_bonds_accepted": 1}, {"atoms": "Si2–F1", "group": "F", "length_ang": 1.638, "bond_order": 0.6, "charge": -0.6, "hydrogen_bonds_accepted": 0, "angle_from_the_leaving_atom": 118}, {"atoms": "Si2–F3", "group": "F", "length_ang": 1.728, "bond_order": 0.47, "charge": -0.62, "hydrogen_bonds_accepted": 1, "angle_from_the_leaving_atom": 91}, {"atoms": "Si2–F4", "group": "F", "length_ang": 1.696, "bond_order": 0.52, "charge": -0.65, "hydrogen_bonds_accepted": 0, "angle_from_the_leaving_atom": 91}, {"atoms": "Si2–O9", "group": "OH", "length_ang": 1.675, "bond_order": 0.69, "charge": -0.88, "hydrogen_bonds_accepted": 1, "angle_from_the_leaving_atom": 121}]}, {"point": "saddle 4", "what": "Between the two ends of its descents, H15 moves from O7 to O5, H16 moves from O10 to O7 and H20 moves from F8 to O10.", "unstable_mode_per_cm": "498i", "that_mode_mostly_changes": ["O7–H15", "O5–H15"], "free_energy_at_25_C_kJ_per_mol": {"ωB97M-V": 39.4, "PBE0-D3(BJ)": 34.0, "r²SCAN-D4": 24.6, "LC-ωPBE-D3(BJ)": 37.3, "CCSD(T)": 54.8, "ωB97M-V in C-PCM": 39.5}, "energy_without_thermal_terms_by_ωB97M-V_kJ_per_mol": -36.7, "note": "By ωB97M-V, with the thermal terms, it lies under a neighbouring minimum, and so is no barrier from that side.", "centre": "Si2", "centre's_charge": 2.01, "centre's_neighbours": [{"atoms": "Si2–O5", "group": "OH(Si), which leaves", "length_ang": 1.851, "bond_order": 0.44, "charge": -0.91, "hydrogen_bonds_accepted": 0}, {"atoms": "Si2–F1", "group": "F", "length_ang": 1.643, "bond_order": 0.57, "charge": -0.59, "hydrogen_bonds_accepted": 0, "angle_from_the_leaving_atom": 86}, {"atoms": "Si2–F3", "group": "F", "length_ang": 1.677, "bond_order": 0.54, "charge": -0.64, "hydrogen_bonds_accepted": 0, "angle_from_the_leaving_atom": 173}, {"atoms": "Si2–F4", "group": "F", "length_ang": 1.635, "bond_order": 0.59, "charge": -0.6, "hydrogen_bonds_accepted": 0, "angle_from_the_leaving_atom": 86}, {"atoms": "Si2–O11", "group": "OH", "length_ang": 1.628, "bond_order": 0.79, "charge": -0.96, "hydrogen_bonds_accepted": 0, "angle_from_the_leaving_atom": 94}], "other_changing_bonds": [{"atoms": "O5–H15", "length_ang": 1.18, "bond_order": 0.44}, {"atoms": "O7–H15", "length_ang": 1.236, "bond_order": 0.39}, {"atoms": "O7–H16", "length_ang": 1.023, "bond_order": 0.66}, {"atoms": "O10–H16", "length_ang": 1.557, "bond_order": 0.18}]}, {"point": "intermediate 5", "what": "an adduct", "molecules": "Si₂H₅O₂F₃ + F⁻ + 3 H₂O", "free_energy_at_25_C_kJ_per_mol": {"ωB97M-V": 39.9, "PBE0-D3(BJ)": 37.9, "r²SCAN-D4": 29.5, "LC-ωPBE-D3(BJ)": 40.3, "CCSD(T)": 53.0, "ωB97M-V in C-PCM": 37.1}, "energy_without_thermal_terms_by_ωB97M-V_kJ_per_mol": -40.9, "centre": "Si2", "centre's_charge": 2.02, "centre's_neighbours": [{"atoms": "Si2–O5", "group": "OH(Si), which leaves", "length_ang": 1.913, "bond_order": 0.39, "charge": -0.86, "hydrogen_bonds_accepted": 0}, {"atoms": "Si2–F1", "group": "F", "length_ang": 1.634, "bond_order": 0.58, "charge": -0.59, "hydrogen_bonds_accepted": 0, "angle_from_the_leaving_atom": 84}, {"atoms": "Si2–F3", "group": "F", "length_ang": 1.666, "bond_order": 0.55, "charge": -0.63, "hydrogen_bonds_accepted": 0, "angle_from_the_leaving_atom": 173}, {"atoms": "Si2–F4", "group": "F", "length_ang": 1.628, "bond_order": 0.59, "charge": -0.6, "hydrogen_bonds_accepted": 0, "angle_from_the_leaving_atom": 85}, {"atoms": "Si2–O11", "group": "OH", "length_ang": 1.62, "bond_order": 0.81, "charge": -0.95, "hydrogen_bonds_accepted": 0, "angle_from_the_leaving_atom": 92}]}, {"point": "saddle 5", "what": "Between the two ends of its descents, Si2–O5 breaks.", "unstable_mode_per_cm": "32i", "that_mode_mostly_changes": ["Si2–O5"], "free_energy_at_25_C_kJ_per_mol": {"ωB97M-V": 40.3, "PBE0-D3(BJ)": 40.8, "r²SCAN-D4": 31.8, "LC-ωPBE-D3(BJ)": 46.2, "CCSD(T)": 50.5, "ωB97M-V in C-PCM": 34.0}, "energy_without_thermal_terms_by_ωB97M-V_kJ_per_mol": -35.1, "centre": "Si2", "centre's_charge": 2.08, "centre's_neighbours": [{"atoms": "Si2–O5", "group": "OH(Si), which leaves", "length_ang": 2.559, "bond_order": 0.12, "charge": -0.9, "hydrogen_bonds_accepted": 0}, {"atoms": "Si2–F1", "group": "F", "length_ang": 1.598, "bond_order": 0.63, "charge": -0.58, "hydrogen_bonds_accepted": 0, "angle_from_the_leaving_atom": 75}, {"atoms": "Si2–F3", "group": "F", "length_ang": 1.615, "bond_order": 0.61, "charge": -0.6, "hydrogen_bonds_accepted": 0, "angle_from_the_leaving_atom": 172}, {"atoms": "Si2–F4", "group": "F", "length_ang": 1.597, "bond_order": 0.63, "charge": -0.58, "hydrogen_bonds_accepted": 0, "angle_from_the_leaving_atom": 75}, {"atoms": "Si2–O11", "group": "OH", "length_ang": 1.579, "bond_order": 0.89, "charge": -0.95, "hydrogen_bonds_accepted": 0, "angle_from_the_leaving_atom": 84}]}, {"point": "the products' complex", "molecules": "SiH₂O₂F₃⁻ + SiH₄O + HF + 2 H₂O", "free_energy_at_25_C_kJ_per_mol": {"ωB97M-V": 7.1, "PBE0-D3(BJ)": 7.1, "r²SCAN-D4": 0.3, "LC-ωPBE-D3(BJ)": 9.9, "CCSD(T)": 19.0, "ωB97M-V in C-PCM": -0.7}, "energy_without_thermal_terms_by_ωB97M-V_kJ_per_mol": -73.7, "centre": "Si2", "centre's_charge": 2.0, "centre's_neighbours": [{"atoms": "Si2–O5", "group": "OH(Si), which leaves", "length_ang": 3.716, "bond_order": 0, "charge": -0.95, "hydrogen_bonds_accepted": 0}, {"atoms": "Si2–F1", "group": "F", "length_ang": 1.645, "bond_order": 0.59, "charge": -0.61, "hydrogen_bonds_accepted": 0}, {"atoms": "Si2–F3", "group": "F", "length_ang": 1.708, "bond_order": 0.49, "charge": -0.64, "hydrogen_bonds_accepted": 0}, {"atoms": "Si2–F4", "group": "F", "length_ang": 1.697, "bond_order": 0.51, "charge": -0.65, "hydrogen_bonds_accepted": 0}, {"atoms": "Si2–O9", "group": "OH", "length_ang": 1.684, "bond_order": 0.66, "charge": -0.88, "hydrogen_bonds_accepted": 1}, {"atoms": "Si2–O10", "group": "OH", "length_ang": 1.664, "bond_order": 0.7, "charge": -0.9, "hydrogen_bonds_accepted": 1}]}], "no_reactants'_complex": "By ωB97M-V at 25 °C, the lowest that was found lies above both the separate reactants and a saddle or held point that leads on from it, so it's left out, and the path starts from the separate reactants.", "another_path": {"mechanism": "associative: the centre takes a new group, and the bond breaks afterwards", "points": [{"point": "held point 2", "what": "No lower saddle was found for this part, in which Si2–O7 forms. In its place this is the structure relaxed with Si2–O7 held apart, from which DFT falls to the bonded side when it's let go.", "force_left_on_that_bond_eV_per_ang": 0.0, "free_energy_at_25_C_kJ_per_mol": {"ωB97M-V": 45.9, "PBE0-D3(BJ)": 49.4, "r²SCAN-D4": 42.2, "LC-ωPBE-D3(BJ)": 49.7, "CCSD(T)": 52.1, "ωB97M-V in C-PCM": 46.9}, "energy_without_thermal_terms_by_ωB97M-V_kJ_per_mol": -22.5, "centre": "Si2", "centre's_charge": 2.12, "centre's_neighbours": [{"atoms": "Si2–O5", "group": "O(Si), which leaves", "length_ang": 1.568, "bond_order": 0.81, "charge": -1.01, "hydrogen_bonds_accepted": 0}, {"atoms": "Si2–F1", "group": "F", "length_ang": 1.591, "bond_order": 0.65, "charge": -0.57, "hydrogen_bonds_accepted": 0, "angle_from_the_leaving_atom": 111}, {"atoms": "Si2–F3", "group": "F", "length_ang": 1.584, "bond_order": 0.66, "charge": -0.57, "hydrogen_bonds_accepted": 0, "angle_from_the_leaving_atom": 115}, {"atoms": "Si2–F4", "group": "F", "length_ang": 1.589, "bond_order": 0.65, "charge": -0.57, "hydrogen_bonds_accepted": 0, "angle_from_the_leaving_atom": 112}, {"atoms": "Si2–O7", "group": "OH₂", "length_ang": 3.37, "bond_order": 0, "charge": -0.84, "hydrogen_bonds_accepted": 0, "angle_from_the_leaving_atom": 75}]}, {"point": "intermediate 6", "what": "an adduct", "molecules": "Si₂H₅O₂F₃ + F⁻ + 3 H₂O", "free_energy_at_25_C_kJ_per_mol": {"ωB97M-V": 15.7, "PBE0-D3(BJ)": 15.0, "r²SCAN-D4": 7.0, "LC-ωPBE-D3(BJ)": 16.4, "CCSD(T)": 27.3, "ωB97M-V in C-PCM": 11.0}, "energy_without_thermal_terms_by_ωB97M-V_kJ_per_mol": -66.4, "centre": "Si2", "centre's_charge": 2.03, "centre's_neighbours": [{"atoms": "Si2–O5", "group": "O(Si), which leaves", "length_ang": 1.64, "bond_order": 0.7, "charge": -1.03, "hydrogen_bonds_accepted": 0}, {"atoms": "Si2–F1", "group": "F", "length_ang": 1.63, "bond_order": 0.6, "charge": -0.6, "hydrogen_bonds_accepted": 0, "angle_from_the_leaving_atom": 119}, {"atoms": "Si2–F3", "group": "F", "length_ang": 1.684, "bond_order": 0.54, "charge": -0.63, "hydrogen_bonds_accepted": 0, "angle_from_the_leaving_atom": 94}, {"atoms": "Si2–F4", "group": "F", "length_ang": 1.63, "bond_order": 0.6, "charge": -0.6, "hydrogen_bonds_accepted": 0, "angle_from_the_leaving_atom": 120}, {"atoms": "Si2–O9", "group": "OH₂", "length_ang": 1.82, "bond_order": 0.47, "charge": -0.75, "hydrogen_bonds_accepted": 0, "angle_from_the_leaving_atom": 91}], "imaginary_modes_counted_as_real_per_cm": ["11i"]}, {"point": "saddle 6", "what": "Between the two ends of its descents, H21 moves from O11 to F8.", "unstable_mode_per_cm": "61i", "that_mode_mostly_changes": ["F8–H21", "O11–H21"], "free_energy_at_25_C_kJ_per_mol": {"ωB97M-V": 24.4, "PBE0-D3(BJ)": 23.5, "r²SCAN-D4": 14.8, "LC-ωPBE-D3(BJ)": 25.1, "CCSD(T)": 37.0, "ωB97M-V in C-PCM": 20.3}, "energy_without_thermal_terms_by_ωB97M-V_kJ_per_mol": -58.5, "centre": "Si2", "centre's_charge": 2.03, "centre's_neighbours": [{"atoms": "Si2–O5", "group": "O(Si), which leaves", "length_ang": 1.631, "bond_order": 0.69, "charge": -1.03, "hydrogen_bonds_accepted": 0}, {"atoms": "Si2–F1", "group": "F", "length_ang": 1.666, "bond_order": 0.56, "charge": -0.62, "hydrogen_bonds_accepted": 0, "angle_from_the_leaving_atom": 105}, {"atoms": "Si2–F3", "group": "F", "length_ang": 1.661, "bond_order": 0.58, "charge": -0.61, "hydrogen_bonds_accepted": 0, "angle_from_the_leaving_atom": 104}, {"atoms": "Si2–F4", "group": "F", "length_ang": 1.669, "bond_order": 0.55, "charge": -0.61, "hydrogen_bonds_accepted": 0, "angle_from_the_leaving_atom": 104}, {"atoms": "Si2–O11", "group": "OH₂", "length_ang": 1.764, "bond_order": 0.53, "charge": -0.75, "hydrogen_bonds_accepted": 0, "angle_from_the_leaving_atom": 105}], "other_changing_bonds": [{"atoms": "F8–H21", "length_ang": 1.305, "bond_order": 0.28}, {"atoms": "O11–H21", "length_ang": 1.084, "bond_order": 0.55}]}, "intermediate 4", {"point": "held point 3", "what": "No lower saddle was found for this part, in which Si2–O5 breaks, H15 moves from F8 to O10 and H16 moves from O10 to O5. In its place this is the structure relaxed with Si2–O5 held apart, from which DFT falls to the bonded side when it's let go.", "force_left_on_that_bond_eV_per_ang": 0.06, "free_energy_at_25_C_kJ_per_mol": {"ωB97M-V": 44.9, "PBE0-D3(BJ)": 40.3, "r²SCAN-D4": 32.1, "LC-ωPBE-D3(BJ)": 48.3, "CCSD(T)": 54.7, "ωB97M-V in C-PCM": 38.9}, "energy_without_thermal_terms_by_ωB97M-V_kJ_per_mol": -29.8, "centre": "Si2", "centre's_charge": 2.11, "centre's_neighbours": [{"atoms": "Si2–O5", "group": "OH(Si), which leaves", "length_ang": 3.368, "bond_order": 0, "charge": -0.94, "hydrogen_bonds_accepted": 0}, {"atoms": "Si2–F1", "group": "F", "length_ang": 1.59, "bond_order": 0.65, "charge": -0.57, "hydrogen_bonds_accepted": 0, "angle_from_the_leaving_atom": 69}, {"atoms": "Si2–F3", "group": "F", "length_ang": 1.594, "bond_order": 0.65, "charge": -0.58, "hydrogen_bonds_accepted": 0, "angle_from_the_leaving_atom": 167}, {"atoms": "Si2–F4", "group": "F", "length_ang": 1.592, "bond_order": 0.65, "charge": -0.57, "hydrogen_bonds_accepted": 0, "angle_from_the_leaving_atom": 67}, {"atoms": "Si2–O7", "group": "OH", "length_ang": 1.575, "bond_order": 0.88, "charge": -0.94, "hydrogen_bonds_accepted": 1, "angle_from_the_leaving_atom": 84}]}, "the products' complex"], "barrier_at_25_C_kJ_per_mol": {"ωB97M-V": 45.9, "PBE0-D3(BJ)": 49.4, "r²SCAN-D4": 42.2, "LC-ωPBE-D3(BJ)": 49.7, "CCSD(T)": 54.7, "ωB97M-V in C-PCM": 46.9}}, "other_minima": [{"point": "intermediate 7", "what": "an adduct", "molecules": "Si₂H₇O₃F₃ + F⁻ + 2 H₂O", "free_energy_at_25_C_kJ_per_mol": {"ωB97M-V": 17.9, "PBE0-D3(BJ)": 22.2, "r²SCAN-D4": 8.4, "LC-ωPBE-D3(BJ)": 19.1, "CCSD(T)": 35.3, "ωB97M-V in C-PCM": 9.1}, "energy_without_thermal_terms_by_ωB97M-V_kJ_per_mol": -72.4, "centre": "Si2", "centre's_charge": 1.95, "centre's_neighbours": [{"atoms": "Si2–O5", "group": "O(Si), which leaves", "length_ang": 1.737, "bond_order": 0.56, "charge": -1.03, "hydrogen_bonds_accepted": 1}, {"atoms": "Si2–F1", "group": "F", "length_ang": 1.686, "bond_order": 0.53, "charge": -0.64, "hydrogen_bonds_accepted": 0, "angle_from_the_leaving_atom": 93}, {"atoms": "Si2–F3", "group": "F", "length_ang": 1.691, "bond_order": 0.52, "charge": -0.63, "hydrogen_bonds_accepted": 0, "angle_from_the_leaving_atom": 93}, {"atoms": "Si2–F4", "group": "F", "length_ang": 1.681, "bond_order": 0.52, "charge": -0.64, "hydrogen_bonds_accepted": 0, "angle_from_the_leaving_atom": 172}, {"atoms": "Si2–O9", "group": "OH₂", "length_ang": 1.89, "bond_order": 0.41, "charge": -0.71, "hydrogen_bonds_accepted": 0, "angle_from_the_leaving_atom": 88}, {"atoms": "Si2–O10", "group": "OH₂", "length_ang": 1.837, "bond_order": 0.45, "charge": -0.75, "hydrogen_bonds_accepted": 0, "angle_from_the_leaving_atom": 88}]}, {"point": "intermediate 8", "what": "an adduct", "molecules": "Si₂H₆O₃F₃⁻ + HF + 2 H₂O", "free_energy_at_25_C_kJ_per_mol": {"ωB97M-V": 18.6, "PBE0-D3(BJ)": 25.3, "r²SCAN-D4": 12.3, "LC-ωPBE-D3(BJ)": 22.5, "CCSD(T)": 35.9, "ωB97M-V in C-PCM": 9.3}, "energy_without_thermal_terms_by_ωB97M-V_kJ_per_mol": -74.0, "centre": "Si2", "centre's_charge": 1.94, "centre's_neighbours": [{"atoms": "Si2–O5", "group": "O(Si), which leaves", "length_ang": 1.741, "bond_order": 0.55, "charge": -1.01, "hydrogen_bonds_accepted": 1}, {"atoms": "Si2–F1", "group": "F", "length_ang": 1.685, "bond_order": 0.53, "charge": -0.64, "hydrogen_bonds_accepted": 0, "angle_from_the_leaving_atom": 94}, {"atoms": "Si2–F3", "group": "F", "length_ang": 1.701, "bond_order": 0.51, "charge": -0.65, "hydrogen_bonds_accepted": 0, "angle_from_the_leaving_atom": 175}, {"atoms": "Si2–F4", "group": "F", "length_ang": 1.703, "bond_order": 0.5, "charge": -0.63, "hydrogen_bonds_accepted": 0, "angle_from_the_leaving_atom": 91}, {"atoms": "Si2–O9", "group": "OH", "length_ang": 1.759, "bond_order": 0.54, "charge": -0.83, "hydrogen_bonds_accepted": 1, "angle_from_the_leaving_atom": 90}, {"atoms": "Si2–O11", "group": "OH₂", "length_ang": 1.955, "bond_order": 0.36, "charge": -0.7, "hydrogen_bonds_accepted": 0, "angle_from_the_leaving_atom": 89}]}], "ways_into_side_wells": [{"from": "intermediate 6", "to": "intermediate 7", "point": "saddle 7", "what": "Between the two ends of its descents, Si2–O10 forms.", "unstable_mode_per_cm": "81i", "that_mode_mostly_changes": ["Si2–O10"], "free_energy_at_25_C_kJ_per_mol": {"ωB97M-V": 35.1, "PBE0-D3(BJ)": 38.8, "r²SCAN-D4": 26.1, "LC-ωPBE-D3(BJ)": 39.9, "CCSD(T)": 49.3, "ωB97M-V in C-PCM": 27.2}, "energy_without_thermal_terms_by_ωB97M-V_kJ_per_mol": -52.2, "centre": "Si2", "centre's_charge": 2.0, "centre's_neighbours": [{"atoms": "Si2–O5", "group": "O(Si), which leaves", "length_ang": 1.666, "bond_order": 0.66, "charge": -1.03, "hydrogen_bonds_accepted": 0}, {"atoms": "Si2–F1", "group": "F", "length_ang": 1.631, "bond_order": 0.58, "charge": -0.61, "hydrogen_bonds_accepted": 0, "angle_from_the_leaving_atom": 106}, {"atoms": "Si2–F3", "group": "F", "length_ang": 1.68, "bond_order": 0.54, "charge": -0.62, "hydrogen_bonds_accepted": 0, "angle_from_the_leaving_atom": 92}, {"atoms": "Si2–F4", "group": "F", "length_ang": 1.65, "bond_order": 0.57, "charge": -0.61, "hydrogen_bonds_accepted": 0, "angle_from_the_leaving_atom": 151}, {"atoms": "Si2–O9", "group": "OH₂", "length_ang": 1.805, "bond_order": 0.48, "charge": -0.74, "hydrogen_bonds_accepted": 0, "angle_from_the_leaving_atom": 89}, {"atoms": "Si2–O10", "group": "OH₂", "length_ang": 2.824, "bond_order": 0.08, "charge": -0.8, "hydrogen_bonds_accepted": 0, "angle_from_the_leaving_atom": 79}]}, {"from": "intermediate 4", "to": "intermediate 8", "point": "saddle 8", "what": "Between the two ends of its descents, Si2–O9 forms.", "unstable_mode_per_cm": "80i", "that_mode_mostly_changes": ["Si2–O9"], "free_energy_at_25_C_kJ_per_mol": {"ωB97M-V": 21.9, "PBE0-D3(BJ)": 30.3, "r²SCAN-D4": 19.1, "LC-ωPBE-D3(BJ)": 30.1, "CCSD(T)": 33.8, "ωB97M-V in C-PCM": 15.5}, "energy_without_thermal_terms_by_ωB97M-V_kJ_per_mol": -57.2, "centre": "Si2", "centre's_charge": 1.98, "centre's_neighbours": [{"atoms": "Si2–O5", "group": "O(Si), which leaves", "length_ang": 1.66, "bond_order": 0.66, "charge": -1.03, "hydrogen_bonds_accepted": 0}, {"atoms": "Si2–F1", "group": "F", "length_ang": 1.66, "bond_order": 0.57, "charge": -0.61, "hydrogen_bonds_accepted": 0, "angle_from_the_leaving_atom": 104}, {"atoms": "Si2–F3", "group": "F", "length_ang": 1.686, "bond_order": 0.52, "charge": -0.61, "hydrogen_bonds_accepted": 1, "angle_from_the_leaving_atom": 97}, {"atoms": "Si2–F4", "group": "F", "length_ang": 1.688, "bond_order": 0.52, "charge": -0.63, "hydrogen_bonds_accepted": 0, "angle_from_the_leaving_atom": 98}, {"atoms": "Si2–O9", "group": "OH₂", "length_ang": 2.71, "bond_order": 0.1, "charge": -0.78, "hydrogen_bonds_accepted": 0, "angle_from_the_leaving_atom": 177}, {"atoms": "Si2–O10", "group": "OH", "length_ang": 1.725, "bond_order": 0.59, "charge": -0.82, "hydrogen_bonds_accepted": 1, "angle_from_the_leaving_atom": 106}]}], "net_reaction": {"about": "That bond's reaction with the neutral reagent, between separate molecules in the continuum with no explicit water, each at 1 mol/L but for water, which is pure. Against eight measured equilibria, ωB97M-V's net reactions are 28 kJ/mol (109%) too favourable for the four in which HF replaces a borate's OH, and 6 (47%) off on average for the rest.", "smiles": "F[Si](F)(F)O[SiH3] + O >> O[SiH3] + O[Si](F)(F)F", "free_energy_at_25_C_kJ_per_mol": {"ωB97M-V": 1.5, "PBE0-D3(BJ)": 1.7, "r²SCAN-D4": 0.1, "LC-ωPBE-D3(BJ)": 3.7, "CCSD(T)": 4.0, "ωB97M-V in C-PCM": 2.2}, "energy_without_thermal_terms_by_ωB97M-V_kJ_per_mol": 16.2}, "other_saddles_or_held_points": {"about": "These are the structures' own B3LYP-D4 energies, with no thermal terms, above the separate reactants. None is on the paths above.", "list": [{"between": ["intermediate 8", "an adduct"], "is_a_saddle": true, "energy_kJ_per_mol": -46.4, "changing_bonds_ang": ["Si–O 1.90", "Si–O 1.84", "O–H 1.06", "O–H 1.44", "F–H 1.23", "O–H 1.13", "O–H 0.97"]}, {"between": ["intermediate 8", "an adduct"], "is_a_saddle": true, "energy_kJ_per_mol": -44.9, "changing_bonds_ang": ["O–H 1.20", "O–H 1.22", "O–H 1.05", "F–H 1.40"]}, {"between": ["intermediate 4", "intermediate 2"], "is_a_saddle": true, "energy_kJ_per_mol": -40.0, "changing_bonds_ang": ["Si–F 2.21", "F–H 1.09", "O–H 1.27"]}, {"between": ["the products' complex", "an adduct"], "is_a_saddle": true, "energy_kJ_per_mol": -39.1, "changing_bonds_ang": ["Si–O 2.55"]}, {"between": ["intermediate 7", "an adduct"], "is_a_saddle": true, "energy_kJ_per_mol": -38.9, "changing_bonds_ang": ["O–H 1.19", "O–H 1.23", "F–H 1.29", "O–H 1.09"]}, {"between": ["the products' complex", "an adduct"], "is_a_saddle": true, "energy_kJ_per_mol": -33.1, "changing_bonds_ang": ["Si–O 2.33", "F–H 1.18", "O–H 1.17"]}, {"between": ["the reactants' complex", "intermediate 4"], "is_a_saddle": false, "energy_kJ_per_mol": -26.7, "changing_bonds_ang": ["Si–O 3.37"]}]}, "starts_in_the_search": 8520, "series": ["Si–OSiH₃, with OH or F on the centre, in which what changes is the number of F groups on the centre", "Si–OSiH₃, with F or OSiH₃ on the centre, in which what changes is the number of OSiH₃ groups on the centre", "SiF₃ bound to another Si through O, in which what changes is the group that leaves", "Si–OSiH₃, with F or CH₃ on the centre, in which what changes is the number of CH₃ groups on the centre", "SiF₃ bound to SiH₃ through a bridge, in which what changes is the bridge", "SiF₃–OSiH₃ with each etchant"], "structures_ang": {"the separate cluster": ["F -0.840 -1.371 2.127", "Si -1.008 -0.107 1.184", "F -0.867 1.173 2.108", "F -2.503 -0.129 0.655", "O 0.038 -0.112 0.014", "Si 1.081 0.096 -1.262", "H 1.416 1.532 -1.351", "H 0.395 -0.367 -2.486", "H 2.287 -0.714 -0.989"], "held point 1": ["F -3.148 -1.180 2.191", "Si -1.936 -0.808 1.232", "F -2.558 -0.727 -0.224", "F -0.965 -2.059 1.275", "O -1.266 0.536 1.689", "Si -0.350 1.847 2.125", "O 1.904 -0.638 1.308", "F 0.507 -0.287 -0.892", "O -0.984 1.737 -1.659", "O -0.336 -2.517 -1.986", "O 2.605 0.159 -2.428", "H -1.287 2.973 2.333", "H 0.609 2.168 1.053", "H 0.349 1.522 3.386", "H 2.556 0.076 1.310", "H -0.439 0.968 -1.351", "H -1.900 1.468 -1.499", "H 1.372 -0.490 0.483", "H 3.286 -0.453 -2.112", "H -0.009 -1.672 -1.581", "H 1.822 -0.016 -1.845", "H 0.168 -2.607 -2.808"], "intermediate 1": ["F 1.850 0.702 -1.696", "Si 2.235 -0.438 -0.573", "F 3.634 -1.266 -0.741", "F 3.061 0.754 0.305", "O 1.207 -0.763 0.671", "Si 0.985 -0.213 2.211", "O -2.499 -0.938 0.559", "F 1.466 -1.600 -1.553", "O -2.023 1.771 0.548", "O -1.285 -1.188 -1.888", "O -0.915 1.576 -1.976", "H 0.620 1.225 2.214", "H -0.133 -0.997 2.788", "H 2.202 -0.418 3.032", "H -2.034 -1.136 -0.294", "H -2.029 -1.451 1.233", "H -1.390 2.012 1.242", "H -2.187 0.802 0.670", "H -0.355 -1.469 -1.788", "H -1.214 -0.212 -2.020", "H 0.051 1.514 -1.886", "H -1.249 1.731 -1.059"], "saddle 1": ["F -0.188 -0.404 0.543", "Si -1.423 -0.001 -0.560", "F -2.292 0.495 -1.893", "F -1.059 -1.404 -1.356", "O -2.699 -0.297 0.439", "Si -2.936 -0.887 1.955", "O 2.145 -1.824 0.333", "F -0.969 1.587 -0.329", "O 2.999 0.625 -0.761", "O 1.470 2.323 0.850", "O 0.793 0.493 -2.463", "H -2.385 -2.259 2.080", "H -4.398 -0.924 2.192", "H -2.298 -0.013 2.970", "H 2.081 -2.515 -0.344", "H 2.839 -0.259 -0.362", "H 2.551 1.253 -0.150", "H 1.245 -1.444 0.390", "H 0.732 -0.431 -2.746", "H 0.594 2.095 0.482", "H 1.611 0.529 -1.914", "H 1.588 3.263 0.644"], "intermediate 2": ["F -0.897 1.249 1.140", "Si 0.719 0.886 0.797", "F 1.182 2.500 0.947", "F 2.321 0.396 0.492", "O 0.394 0.992 -0.908", "Si 1.402 0.778 -2.182", "O 0.009 -1.822 3.247", "F 0.992 0.603 2.467", "O -2.194 0.985 -1.706", "O -1.934 -1.545 -0.712", "O 0.226 -0.961 0.696", "H 2.550 1.722 -2.165", "H 0.609 1.041 -3.411", "H 1.930 -0.608 -2.266", "H -0.587 -1.177 0.144", "H -2.765 1.532 -1.147", "H -2.152 -0.678 -1.140", "H 0.449 -0.965 3.411", "H -1.739 -2.150 -1.444", "H 0.653 -2.493 3.521", "H 0.108 -1.405 1.577", "H -1.276 1.122 -1.357"], "saddle 2": ["F 0.117 -0.680 -2.761", "Si 0.896 -0.745 -1.242", "F 0.971 0.971 -1.187", "F 0.838 -2.462 -1.254", "O -0.706 -0.702 -0.435", "Si -1.754 -1.948 -0.255", "O -1.082 1.275 1.214", "F 2.402 -0.783 -2.057", "O 1.098 0.831 2.144", "O -0.532 3.141 -0.652", "O 1.741 -0.771 0.333", "H -2.106 -2.604 -1.540", "H -3.001 -1.382 0.326", "H -1.261 -2.990 0.685", "H -0.008 1.108 1.770", "H -0.988 2.096 0.660", "H 1.406 0.127 1.414", "H -1.026 0.521 0.535", "H 0.048 3.871 -0.387", "H 0.072 2.436 -0.975", "H 1.831 -1.672 0.672", "H 1.042 0.362 2.992"], "intermediate 3": ["F 0.683 1.545 0.726", "Si 1.213 0.890 -0.772", "F 0.466 2.186 -1.600", "F 1.715 0.207 -2.268", "O -0.350 -0.036 -0.917", "Si -0.889 -0.806 -2.269", "O -1.565 1.762 2.160", "F 2.648 1.817 -0.689", "O 1.960 -0.431 0.129", "O -1.459 -0.673 1.218", "O 0.741 -1.522 2.179", "H -0.950 0.086 -3.452", "H -0.082 -2.005 -2.610", "H -2.270 -1.268 -1.965", "H -0.755 1.910 1.623", "H -2.246 2.327 1.762", "H -1.023 -0.394 0.286", "H 2.352 -1.087 -0.462", "H -0.654 -1.085 1.713", "H -1.654 0.209 1.671", "H 1.263 -1.148 1.396", "H 0.858 -2.483 2.142"], "saddle 3": ["F 0.113 -0.806 0.123", "Si -1.143 0.009 0.945", "F -0.743 -0.868 2.317", "F -2.090 1.026 1.896", "O -2.401 -0.980 0.407", "Si -2.518 -2.205 -0.664", "O 2.799 -1.186 0.371", "F 0.532 1.262 1.801", "O 2.445 1.474 0.448", "O 1.053 1.812 -1.770", "O -1.093 1.186 -0.310", "H -1.734 -3.394 -0.236", "H -3.946 -2.600 -0.760", "H -2.050 -1.807 -2.018", "H 3.156 -1.570 -0.445", "H 2.046 1.674 -0.452", "H 1.456 1.378 1.166", "H 1.825 -1.225 0.269", "H 0.945 2.722 -2.085", "H 0.211 1.599 -1.274", "H -1.632 1.963 -0.108", "H 2.769 0.534 0.379"], "intermediate 4": ["F 1.243 2.130 -2.336", "Si 1.026 0.896 -1.280", "F -0.674 1.197 -1.362", "F 2.698 0.615 -1.276", "O 1.044 1.252 0.345", "Si -0.054 1.925 1.386", "O -1.022 -2.144 -0.345", "F -0.071 -2.332 1.844", "O 0.724 -0.660 -1.822", "O 2.334 -0.915 1.769", "O -2.908 -0.197 -0.579", "H 0.667 2.157 2.660", "H -0.554 3.218 0.862", "H -1.191 1.009 1.632", "H -0.499 -2.239 0.898", "H -1.810 -1.541 -0.357", "H -0.364 -1.672 -0.917", "H 1.528 -1.182 -1.962", "H 1.513 -1.443 1.829", "H 2.062 -0.127 1.261", "H -2.199 0.392 -0.910", "H -3.492 -0.340 -1.340"], "saddle 4": ["F 2.967 0.887 -0.151", "Si 2.102 0.071 0.982", "F 3.520 -0.567 1.610", "F 1.785 0.801 2.411", "O 0.630 0.984 0.328", "Si 0.413 1.613 -1.211", "O -1.292 1.119 1.785", "F -0.760 -1.816 -0.484", "O -0.662 -1.865 -3.084", "O -2.589 -0.980 1.054", "O 1.473 -1.392 0.647", "H 1.118 2.907 -1.343", "H 0.912 0.655 -2.220", "H -1.044 1.816 -1.365", "H -0.290 1.051 1.065", "H -1.864 0.302 1.557", "H -0.692 -1.826 -2.089", "H 0.007 -1.212 -3.334", "H -3.371 -0.760 0.525", "H -1.907 -1.342 0.402", "H -1.032 1.036 2.717", "H 0.577 -1.484 0.199"], "intermediate 5": ["F 2.962 1.119 -0.230", "Si 2.160 0.351 0.968", "F 3.588 -0.089 1.704", "F 1.702 1.220 2.265", "O 0.602 1.089 0.140", "Si 0.353 1.410 -1.500", "O -1.423 1.280 1.583", "F -0.524 -1.807 -0.375", "O -1.219 -1.935 -2.882", "O -2.457 -1.114 1.143", "O 1.633 -1.167 0.758", "H 0.944 2.722 -1.839", "H 0.983 0.337 -2.295", "H -1.111 1.437 -1.691", "H -0.242 1.178 0.775", "H -1.864 0.380 1.516", "H -0.567 -1.416 -3.376", "H -0.928 -1.867 -1.933", "H -2.464 -1.709 1.909", "H -1.712 -1.443 0.553", "H -1.175 1.389 2.515", "H 0.758 -1.366 0.291"], "saddle 5": ["F 3.138 1.194 -0.119", "Si 2.458 0.590 1.195", "F 3.767 0.347 2.109", "F 1.736 1.743 2.032", "O 0.493 1.332 -0.267", "Si 0.288 0.897 -1.849", "O -1.612 1.712 1.294", "F -0.253 -1.702 0.094", "O -0.813 -2.911 -2.168", "O -2.351 -0.881 1.358", "O 1.776 -0.832 1.111", "H 0.574 2.059 -2.732", "H 1.245 -0.182 -2.180", "H -1.104 0.449 -2.096", "H -0.316 1.502 0.299", "H -1.964 0.785 1.370", "H -0.595 -2.428 -1.330", "H -1.169 -2.232 -2.759", "H -1.546 -1.244 0.888", "H -2.333 -1.281 2.241", "H -2.317 2.220 0.866", "H 0.899 -1.137 0.642"], "the products' complex": ["F 3.002 1.171 0.990", "Si 1.588 0.531 0.445", "F 1.667 -0.626 1.699", "F 1.579 1.672 -0.812", "O -1.449 -0.741 2.168", "Si -0.892 -2.288 2.296", "O 0.098 -0.546 -2.882", "F -1.784 0.907 -2.500", "O 1.633 -0.690 -0.713", "O 0.152 1.090 1.073", "O -1.472 2.681 -0.429", "H -0.288 -2.774 1.029", "H -2.081 -3.120 2.610", "H 0.094 -2.454 3.395", "H 0.700 -0.589 -2.085", "H 0.646 -0.214 -3.611", "H 1.624 -1.585 -0.341", "H -0.969 0.301 -2.660", "H -0.839 -0.048 1.794", "H -0.358 1.735 0.521", "H -1.052 3.482 -0.777", "H -1.601 2.105 -1.212"], "held point 2": ["F 1.117 3.509 0.009", "Si -0.054 2.455 -0.206", "F 0.040 1.988 -1.717", "F -1.382 3.317 -0.068", "O 0.017 1.299 0.851", "Si 0.055 -0.004 1.872", "O 2.939 0.996 -0.725", "F -0.851 -1.302 -0.824", "O -2.625 0.575 -0.864", "O -1.269 -3.477 0.520", "O 1.457 -0.992 -1.872", "H 1.043 -0.984 1.388", "H -1.299 -0.579 1.984", "H 0.480 0.519 3.192", "H 3.062 0.776 0.209", "H 2.405 0.249 -1.093", "H -2.981 0.620 0.034", "H -1.949 -0.159 -0.833", "H -1.536 -3.197 1.407", "H -1.113 -2.626 0.022", "H 1.888 -1.858 -1.835", "H 0.554 -1.127 -1.451"], "intermediate 6": ["F 0.049 2.683 -1.595", "Si 0.604 1.815 -0.331", "F 0.487 3.169 0.664", "F 2.199 1.708 -0.015", "O -0.457 0.923 0.546", "Si -1.293 1.073 1.962", "O -1.300 -0.617 -2.566", "F 1.668 -1.607 -0.502", "O 0.855 0.446 -1.503", "O 1.760 -1.260 2.123", "O -0.636 -2.771 -1.030", "H -0.373 1.354 3.090", "H -2.297 2.160 1.861", "H -1.984 -0.216 2.194", "H -1.208 -1.438 -2.017", "H -2.119 -0.196 -2.264", "H 0.014 0.141 -1.969", "H 1.254 -0.432 -1.074", "H 1.938 -0.319 2.258", "H 1.731 -1.371 1.139", "H -1.135 -2.850 -0.203", "H 0.245 -2.393 -0.767"], "saddle 6": ["F 1.350 -2.394 -1.065", "Si 0.595 -2.015 0.371", "F 0.712 -3.620 0.783", "F 0.640 -1.665 2.003", "O -0.976 -1.828 -0.025", "Si -2.109 -0.836 -0.678", "O 1.444 0.732 -2.161", "F 0.760 1.525 1.423", "O 0.459 2.897 -0.825", "O -1.274 0.456 2.796", "O 1.320 -0.421 0.161", "H -1.635 0.567 -0.692", "H -2.396 -1.267 -2.068", "H -3.346 -0.938 0.131", "H 1.102 1.593 -1.803", "H 2.331 0.924 -2.501", "H -0.489 3.007 -0.996", "H 0.511 2.452 0.059", "H -0.964 -0.463 2.773", "H -0.563 0.936 2.309", "H 1.076 0.431 0.787", "H 1.451 -0.075 -0.782"], "held point 3": ["F -0.659 -2.832 1.207", "Si -1.378 -1.448 1.516", "F -2.714 -1.835 2.295", "F -0.482 -0.700 2.598", "O 1.780 -0.949 0.457", "Si 2.077 -1.729 -0.960", "O -1.756 -0.585 0.254", "F -0.084 2.639 -0.967", "O -2.223 2.359 0.576", "O 1.622 1.693 0.707", "O -0.460 0.250 -1.709", "H 3.121 -2.755 -0.698", "H 2.575 -0.798 -2.004", "H 0.874 -2.434 -1.465", "H 0.960 2.104 0.076", "H 1.689 0.045 0.498", "H -1.180 -0.280 -0.569", "H -1.430 2.527 0.005", "H 1.280 1.883 1.594", "H -2.286 1.389 0.585", "H -0.310 1.228 -1.495", "H -1.019 0.230 -2.501"], "intermediate 7": ["F -0.235 2.469 -0.554", "Si 0.378 1.087 0.191", "F 0.704 1.935 1.618", "F 1.916 1.379 -0.420", "O -1.188 0.572 0.741", "Si -2.123 1.171 1.949", "O -2.079 -1.396 -0.912", "F 2.852 -1.696 -0.004", "O 0.056 0.146 -1.416", "O 1.082 -0.444 0.924", "O 2.073 -1.182 -2.429", "H -1.568 0.857 3.291", "H -2.305 2.641 1.844", "H -3.452 0.520 1.831", "H -1.846 -2.284 -0.602", "H -1.974 -0.813 -0.125", "H -0.693 -0.508 -1.385", "H 0.846 -0.321 -1.842", "H 0.409 -1.054 1.262", "H 1.934 -1.036 0.480", "H 2.718 -0.618 -2.882", "H 2.494 -1.425 -1.558"], "intermediate 8": ["F 2.170 -0.387 -1.731", "Si 1.547 -0.222 -0.174", "F 2.823 -1.135 0.481", "F 2.432 1.201 0.126", "O 0.174 0.708 -0.703", "Si 0.106 2.304 -1.081", "O -1.533 -0.755 2.148", "F -1.062 -2.387 -1.828", "O 0.568 -1.684 -0.233", "O -2.350 -0.296 -0.399", "O 0.935 -0.020 1.672", "H 1.123 2.696 -2.089", "H -1.240 2.553 -1.657", "H 0.259 3.174 0.114", "H -2.002 -0.162 2.755", "H -1.965 -0.624 1.263", "H 1.061 -2.464 0.057", "H -0.335 -2.065 -1.157", "H -2.300 -1.125 -0.908", "H -1.451 0.093 -0.541", "H -0.025 -0.278 1.866", "H 1.066 0.877 2.018"], "saddle 7": ["F 0.441 2.941 -1.153", "Si 0.788 1.715 -0.135", "F 1.067 2.656 1.229", "F 2.420 1.543 -0.302", "O -0.678 1.195 0.463", "Si -1.561 1.492 1.817", "O -1.578 -0.849 -1.855", "F 1.986 -1.553 -1.007", "O 0.675 0.436 -1.404", "O 1.592 -0.500 1.420", "O -0.158 -3.077 -1.172", "H -0.849 1.038 3.036", "H -1.887 2.934 1.954", "H -2.824 0.726 1.685", "H -1.195 -1.721 -1.576", "H -2.263 -0.648 -1.199", "H -0.245 0.056 -1.561", "H 1.303 -0.411 -1.283", "H 0.812 -0.937 1.793", "H 1.807 -1.026 0.614", "H -0.346 -3.437 -0.292", "H 0.693 -2.573 -1.072"], "saddle 8": ["F 0.469 2.133 0.475", "Si 0.656 0.753 -0.429", "F 0.838 -0.108 1.009", "F 0.050 1.589 -1.765", "O 2.263 0.775 -0.847", "Si 3.140 1.241 -2.151", "O -2.548 -1.571 1.545", "F -0.654 -2.734 -0.035", "O -1.953 0.868 0.295", "O 0.017 -0.699 -1.105", "O -0.710 -0.360 3.326", "H 3.034 2.705 -2.378", "H 4.559 0.898 -1.888", "H 2.691 0.536 -3.379", "H -3.418 -1.997 1.556", "H -1.966 -2.150 1.007", "H -1.922 1.526 1.005", "H -2.235 0.038 0.740", "H -0.347 -1.858 -0.486", "H -0.416 -0.588 -1.965", "H -1.453 -0.814 2.880", "H -0.097 -0.182 2.589"]}, "run_times": ["search by a learned potential (OrbMol-v2) plus a model of solvation, 4 runs (13 to 22 atoms): 159 to 1,289 s each on 16 vCPUs (AMD EPYC, Intel Xeon).", "convergence of saddles, with the descents to their ends, by B3LYP-D4 in C-PCM water, in PySCF, 18 runs (22 atoms): 192 to 833 s each on 8 vCPUs (AMD EPYC, Intel Xeon).", "relaxation of the lowest candidates by B3LYP-D4 in C-PCM water, in PySCF, 12 runs (22 atoms): 67 to 638 s each on 8 vCPUs (AMD EPYC, Intel Xeon).", "vibrations by B3LYP-D4 in C-PCM water, in PySCF, 21 runs (22 atoms): 338 to 762 s each on 16 vCPUs (AMD EPYC, Intel Xeon).", "def2-TZVPD single points in PySCF, in four functionals in SMD water, and in ωB97M-V also in C-PCM and a vacuum, 32 runs (3 to 22 atoms): 18 to 1,278 s each on 4 vCPUs (AMD EPYC, Intel Xeon).", "search by a learned potential (OrbMol-v2) plus a model of solvation, 4 runs (3 to 9 atoms): 10 to 175 s each on 4 vCPUs (AMD EPYC).", "relaxation of the lowest candidates by B3LYP-D4 in C-PCM water, in PySCF, 5 runs (3 to 13 atoms): 16 to 142 s each on 4 vCPUs (AMD EPYC).", "vibrations by B3LYP-D4 in C-PCM water, in PySCF, 5 runs (3 to 13 atoms): 7 to 176 s each on 4 vCPUs (AMD EPYC)."]}